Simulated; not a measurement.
{"formula": "FrCrF5", "space_group": "Pnma", "property": "Bader charges", "method": {"name": "r²SCAN+U (U = 1 eV on Cr), with Bader's analysis of the density", "program": "our DFT code", "known_error": "In our tests on over 100 crystals, our DFT code's and VASP's mean charges of an element differed by 0.01 e in the median, and by about 0.3 e at most, in perchlorates, where our DFT code's match a calculation with all the electrons."}, "notes": ["Sites are numbered by element in the order of the structure's list, and are given only where an element's atoms differ by 0.05 e or more.", "A Bader charge is not an oxidation state: in a salt it's usually smaller, and in an alloy it also counts how the atoms share the space.", "Our own script averages the atoms' charges, and gives any maximum of the density on a bond between two like atoms of a non-metal or metalloid to those atoms.", "The values leave out spin–orbit coupling.", "The remaining notes are on the crystal's structure and ground state.", "Nearly all the compounds of Fr from which the hull is built are copies of like elements' compounds, so a missing competing phase is likelier than usual.", "In our tests on five chlorides and bromides, the gap in r²SCAN with a U was up to 1.5 eV too narrow. We have tested no fluoride, whose gap may be several eV too narrow.", "r²SCAN+U can choose the wrong magnetic order, or give one to a crystal that really has none."], "values": {"mean_charges_e": {"Fr": 0.98, "Cr": 2.32, "F": -0.66}, "charges_of_unlike_sites_e": {"F1": -0.72, "F2": -0.64, "F3": -0.64, "F4": -0.65}, "mean_basin_volumes_Å3": {"Fr": 39.2, "Cr": 6.5, "F": 15.3}}, "structure": {"cell": {"a": 10.738, "b": 5.741, "c": 8.103}, "sites": [["Fr", "4c", 0.1873, 0.25, 0.3587], ["Cr", "4c", 0.0403, 0.25, 0.8455], ["F", "4a", 0, 0, 0], ["F", "4c", 0.1867, 0.25, 0.9486], ["F", "4c", 0.377, 0.25, 0.6933], ["F", "8d", 0.0779, 0.0304, 0.6985]], "relaxed_in": "r²SCAN+U (U = 1 eV on Cr)", "starting_structure": "a guess, made by putting other elements into another crystal's structure, with its cell estimated from like compounds, by learned potentials and a fit to DFT's volumes"}, "ground_state": {"method": "r²SCAN+U", "program": "our DFT code", "energy_above_hull_meV_per_atom": 0, "magnetic_order": "antiferromagnetic"}, "notes_on_the_results": {"notes": ["The basins leave out 2% of the cell, where the density is under 0.001 electrons per bohr³.", "The remaining notes are on the crystal's structure and ground state.", "The crystal's relaxation began in space group Pmc2_1 with 28 atoms in the primitive cell, and ended within 0.03 Å of the higher symmetry of space group Pnma."]}, "run_times": {"this_property": ["Our DFT code, r²SCAN+U single point with Bader charges (28 atoms, 90 k-points, spin-polarised): 91 s on 16 vCPUs (Intel Xeon)."]}}